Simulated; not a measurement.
{"formula": "C14H24Ag2F4O4S4", "space_group": "P-1", "property": "band gap under pressure", "method": {"name": "r²SCAN+rVV10, from cells of slightly less and more volume with the shape and atoms relaxed, at 0 K", "program": "dft", "known_error": "In our tests of r²SCAN on nine mostly stiff crystals without moments, the gap's dE/d ln V was on average 1.0 eV from the measured one and its dE/dP 7 meV per GPa, though a soft crystal's error per GPa can be many times that."}, "notes": ["Its molecules, chains or layers are only weakly bound to one another, so the modulus, and any slope per GPa, is rough.", "The remaining notes are on the crystal's structure and ground state.", "r²SCAN+rVV10 puts Cu's and Ag's filled d levels too high, so such a compound's gap is typically 0.6 to 1.1 eV too narrow, and can close."], "values": {"gap_slope_with_pressure_meV_per_GPa": -139, "gap_slope_with_log_volume_eV": 2.21, "least_direct_gap_slope_with_log_volume_eV": 2.05, "hydrostatic_bulk_modulus_GPa": 15.9}, "structure": {"cell": {"a": 7.442, "b": 8.129, "c": 9.93, "alpha": 112.13, "beta": 107.23, "gamma": 94.25}, "sites": [["Ag", "2i", 0.0719, 0.1918, 0.0263], ["H", "2i", 0.0418, 0.5222, 0.3462], ["H", "2i", 0.0369, 0.3195, 0.3782], ["H", "2i", 0.1404, 0.6375, 0.1857], ["H", "2i", 0.2103, 0.5216, 0.5174], ["H", "2i", 0.2736, 0.5335, 0.0685], ["H", "2i", 0.3187, 0.7692, 0.8075], ["H", "2i", 0.2863, 0.5892, 0.8662], ["H", "2i", 0.3717, 0.9284, 0.3123], ["H", "2i", 0.4308, 0.6792, 0.424], ["H", "2i", 0.4554, 0.4374, 0.7046], ["H", "2i", 0.5146, 0.7454, 0.9488], ["H", "2i", 0.464, 0.1729, 0.7728], ["C", "2i", 0.1048, 0.0271, 0.5566], ["C", "2i", 0.1215, 0.1232, 0.7292], ["C", "2i", 0.1281, 0.4415, 0.3943], ["C", "2i", 0.2862, 0.6346, 0.1831], ["C", "2i", 0.3583, 0.7286, 0.9034], ["C", "2i", 0.3837, 0.8213, 0.2101], ["C", "2i", 0.4045, 0.5787, 0.3062], ["O", "2i", 0.0977, 0.0163, 0.7896], ["O", "2i", 0.1507, 0.2914, 0.7874], ["S", "2i", 0.2878, 0.8875, 0.0527], ["S", "2i", 0.2933, 0.3646, 0.2941], ["F", "2i", 0.1772, 0.8729, 0.5305], ["F", "2i", 0.2082, 0.1357, 0.5179]], "relaxed_in": "r²SCAN+rVV10", "starting_structure": "a measured one from the Crystallography Open Database"}, "ground_state": {"method": "r²SCAN+rVV10", "program": "dft", "energy_above_hull_meV_per_atom": 183, "band_gap_eV": 3.77, "magnetic_order": "none"}, "notes_on_the_results": {"notes": ["With 2% less and more volume (steps of 0.02 in ln V), and the shape and atoms relaxed, the pressure changes by +0.35 and −0.29 GPa, which is a bulk modulus of 15.9 GPa. Each 1% of volume changes a by 0.49%, b by 0.34% and c by 0.17%, and the angles too.", "The r²SCAN+rVV10 gap changes by −46 meV when squeezed and by +43 meV when stretched, so dE/d ln V is 2.21 eV and dE/dP is −139.0 meV per GPa.", "The least direct gap changes by −42 meV when squeezed and by +40 meV when stretched, so its dE/d ln V is 2.05 eV and its dE/dP is −128.9 meV per GPa.", "The remaining notes are on the crystal's structure and ground state.", "Its volume ends 6% smaller than in the measured structure from which it began. The calculation leaves out thermal and zero-point expansion."]}, "run_times": {"this_property": ["r²SCAN+rVV10 relaxation in a fixed cell, 11 runs (52 atoms, 96 k-points): from 26 s (1 step) to 2.1 min (10 steps) on 16 vCPUs (AMD EPYC), summing to 14 min.", "r²SCAN+rVV10 single point with band energies, 3 runs (52 atoms, 3×3×3 k-mesh, bands at 80 k-points): 20 to 25 s each on 16 vCPUs (AMD EPYC), summing to 67 s.", "Together these used 4.0 vCPU-hours."]}}